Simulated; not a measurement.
{"formula": "CrNiIr2", "space_group": "I4/mmm", "property": "orbital make-up of the electronic states", "method": {"name": "r²SCAN, with Löwdin's projections of the states", "program": "our DFT code", "known_error": "In our tests on 61 crystals, our DFT code and VASP agreed within 0.05 eV on a centre and 1 point on a share nine times in ten, but another choice of orbitals often changes a share by 10 to 60% of itself, and typically moves a centre by 0.1 eV, or by 0.3 for an early metal's d and 0.7 for a metal's p."}, "notes": ["Our DFT code projects the states on free atoms' orbitals, made orthogonal by Löwdin's method, and our own script averages over energy, so counts and shares are approximate.", "A shell's centre is the mean energy of the middle 80% of its filled states, over all its element's atoms, and its marks are the means around their 10% and 90% points. Its count includes its share of the bonds, so a formally empty shell has one too.", "Energies are from the Fermi level, and states are counted down to −12 eV, or −17 for Cr 3d. A shell may have gaps between its marks, so its centre is a mean and needn't be a level. Weight in a distant band can pull a mark far out, and the centre too.", "Densities of states are of both spins, and are converged to about 5%, except beside narrow peaks and in dips. Those at the Fermi level are averaged over about 0.1 eV, so beside a steep edge they take in its tail.", "The rest of the states lies in shells that aren't named, such as most elements' outer s, or in no orbital, as between the atoms. Most metals' empty p shells aren't projected on, so their neighbours' counts and shares take in part of that weight.", "These states are calculated without spin–orbit coupling, which would split Ir 5d.", "The remaining notes are on the crystal's structure and ground state.", "r²SCAN puts the magnetic metals Cr, Fe and Co too low in energy beside many of their compounds, so one that has been made can seem unstable, most of all where that element is among its competing phases.", "r²SCAN can give a metal moments that are too large, or that the real one lacks, and can choose the wrong order."], "caution": "The crystal's structure or ground state is in some doubt; see the notes after the results.", "structure": {"cell": {"a": 3.779, "c": 7.27}, "sites": [["Cr", "2a", 0, 0, 0], ["Ni", "2b", 0, 0, 0.5], ["Ir", "4d", 0, 0.5, 0.25]], "relaxed_in": "r²SCAN", "starting_structure": "a calculated one from the Alexandria database"}, "values": {"filled_shells": {"Cr 3d": {"electrons_per_atom": 5.0, "centre_eV": -2.4, "lower_mark_eV": -5.4, "upper_mark_eV": -0.5}, "Ni 3d": {"electrons_per_atom": 8.7, "centre_eV": -2.39, "lower_mark_eV": -4.7, "upper_mark_eV": -0.8}, "Ir 5d": {"electrons_per_atom": 7.9, "centre_eV": -3.51, "lower_mark_eV": -5.9, "upper_mark_eV": -0.8}}, "states_at_the_fermi_level_per_eV_per_atom": 0.89, "mean_states_per_eV_per_atom_in_ranges_from_the_fermi_level": {"−1.5 to 0 eV": 1.25, "−0.3 to 0 eV": 0.94, "0 to 0.3 eV": 0.99, "0 to 1.5 eV": 0.82}, "shares_at_the_fermi_level_percent": {"Ir 5d": 44, "Ni 3d": 25, "Cr 3d": 25, "the rest": 6}, "states_at_the_fermi_level_per_eV_per_atom_of_its_element": {"Cr 3d": 0.88, "Ni 3d": 0.9, "Ir 5d": 0.78}}, "ground_state": {"method": "r²SCAN", "program": "our DFT code", "energy_above_hull_meV_per_atom": 79, "magnetic_order": "ferrimagnetic", "kind_of_order_is_decided_in_this_method": false}, "notes_on_the_results": {"notes": ["Within 1.5 eV of the Fermi level the density of states, per eV and atom and averaged over about 0.1 eV, is highest (1.51) at −0.90 eV. Within 1.5 eV of the Fermi level it is lowest (0.56) at +0.75 eV.", "The remaining notes are on the crystal's structure and ground state.", "The magnetic order is undecided, since the lowest states are too close to rank with confidence."]}, "run_times": {"this_property": ["Our DFT code, r²SCAN single point with density of states (4 atoms, 11×11×11 k-mesh, 20×20×20 k-mesh for the density of states, spin-polarised): 15 s on 16 vCPUs (Intel Xeon)."]}}